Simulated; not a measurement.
{"formula": "Ge3Se2S", "space_group": "C2/m", "property": "band gap", "method": {"name": "HSE06, without phonons or spin–orbit coupling, but for the values that name the coupling", "program": "dft"}, "notes": ["The change that spin–orbit coupling makes to the gap is from HSE06 made self-consistent with it."], "caution": "Some of these results are doubtful; see the notes after them.", "structure": {"cell": {"a": 6.788, "b": 11.805, "c": 6.798, "beta": 109.53}, "sites": [["Ge", "4i", 0.2469, 0, 0.7544], ["Ge", "8j", 0.2504, 0.1699, 0.2622], ["Se", "2a", 0, 0, 0], ["Se", "2d", 0, 0.5, 0.5], ["Se", "4g", 0, 0.3372, 0], ["S", "4h", 0, 0.172, 0.5]], "relaxed_in": "r²SCAN", "starting_structure": "a calculated one from the Alexandria database"}, "values": {"band_gap_eV": 0.16, "gap_type": "direct", "valence_top_at": "Γ", "conduction_bottom_at": "Γ", "least_direct_gap_eV": 0.16, "band_gap_with_spin_orbit_eV": 0.13, "least_direct_gap_with_spin_orbit_eV": 0.13}, "ground_state": {"method": "r²SCAN", "program": "dft", "energy_above_hull_meV_per_atom": 128, "band_gap_eV": 0.0, "magnetic_order": "none"}, "notes_on_the_results": {"notes": ["In so narrow a gap the coupling may have inverted the bands, which this calculation doesn't check.", "The remaining notes are on the crystal's structure and ground state.", "The ground state's bands, in r²SCAN, touch or overlap only slightly, and that functional can close a real gap."], "on_the_method": {"known_error": "In our tests on 27 semiconductors to which it gave under 1 eV, HSE06 missed the measured gap by 0.2 eV on average."}}, "run_times": {"this_property": ["HSE06 single point with band energies, 11 runs (12 atoms): from 24 s (3×3×3 k-mesh, bands at 4 k-points) to 47 s (4×4×4 k-mesh, bands at 5 k-points) on 16 vCPUs, summing to 5.9 min.", "r²SCAN+SOC single point with band energies (12 atoms, 5×5×5 k-mesh, with a search for the band edges over many further k-points): 40 s on 16 vCPUs (AMD EPYC).", "HSE06+SOC single point (12 atoms, 36 k-points): 1.7 min on 16 vCPUs (AMD EPYC).", "HSE06+SOC single point with band energies, 3 runs (12 atoms, 36 k-points, bands at 5 k-points): 2.6 to 5.4 min each on 32 vCPUs, summing to 12 min.", "Together these used 8.8 vCPU-hours."]}}